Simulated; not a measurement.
{"formula": "Ag2SiTe2Se", "space_group": "Cmc2_1", "property": "relaxed structure and formation energy", "method": {"name": "r²SCAN+rVV10", "program": "dft", "known_error": "On compounds with a large volume per atom in our tests, it missed measured formation enthalpies by 0.06 eV per atom and volumes by 1.7% on average. Its competing phases and elements may have used one too. Put on one zero, their energies agreed within 0.13 meV per atom in nine of ten, but about one magnetic run in fifty ended in another state."}, "notes": ["A learned potential took the relaxation's first steps, and DFT finished it. No distortion of lower symmetry was looked for, except any that an order of spins or orbitals brings, so the crystal may be unstable against one.", "The values with spin–orbit coupling rest on a further run, with no atom moved. All the others leave it out.", "The hull is built from a list of measured and predicted phases of these elements, in the same method. Most of those were relaxed by a learned potential and then loosely by DFT, which in a few left the potential's cell as it was.", "In our tests the cohesive energies of 22 transition metals missed by 0.4 eV per atom on average, and a compound carries its elements' errors in proportion.", "Our list of phases has no other structure of this formula, so none was compared.", "r²SCAN+rVV10 puts Cu's and Ag's filled d levels too high, so such a compound's gap is typically 0.6 to 1.1 eV too narrow, and can close."], "caution": "Some of these results are doubtful; see the notes after them.", "values": {"formation_energy_eV_per_atom": -0.121, "energy_above_hull_meV_per_atom": 69, "cohesive_energy_eV_per_atom": 3.26, "band_gap_eV": 0.66, "gap_is_direct": false, "least_direct_gap_eV": 1.01, "density_g_per_cm3": 5.74, "volume_Å3_per_atom": 27.86, "magnetic_order": "none", "formation_energy_with_spin_orbit_eV_per_atom": -0.114, "band_gap_with_spin_orbit_eV": 0.61, "least_direct_gap_with_spin_orbit_eV": 0.87, "dimensions_of_bonding": 3, "is_polar": true, "nearest_neighbours_Å": {"Si–Se": 2.35, "Si–Te": 2.47, "Ag–Se": 2.66}, "neighbours": {"Ag": "1 Se at 2.66 Å and 3 Te (1 at 2.74, 1 at 2.75 and 1 at 2.83 Å) [AgSeTe₃ tetrahedron, angles 99 to 119°]", "Si": "2 Se at 2.35 and 2.45 Å and 2 Te at 2.47 Å [SiSe₂Te₂ tetrahedron, angles 105 to 114°]", "Te": "1 Si at 2.47 Å and 3 Ag (1 at 2.74, 1 at 2.75 and 1 at 2.83 Å)", "Se": "2 Si at 2.35 and 2.45 Å and 2 Ag at 2.66 Å"}, "shortest_distances_of_other_pairs_Å": {"Ag–Ag": 3.85}, "lowest_mixture_of_other_formulas": [{"formula": "Ag8SiTe6", "space_group": "Pmn2_1", "share_of_atoms": 0.625, "formation_energy_eV_per_atom": -0.085, "structure_is_from": "Alexandria"}, {"formula": "SiSe2", "space_group": "P2_1/c", "share_of_atoms": 0.25, "formation_energy_eV_per_atom": -0.504, "structure_is_by_analogy": true}, {"formula": "SiTe2", "space_group": "P2_1/c", "share_of_atoms": 0.125, "formation_energy_eV_per_atom": -0.082, "structure_is_by_analogy": true}], "energy_above_that_mixture_meV_per_atom": 69}, "structure": {"cell": {"a": 13.035, "b": 7.463, "c": 6.873}, "sites": [["Ag", "8b", 0.1475, 0.1585, 0], ["Si", "4a", 0, 0.355, 0.4885], ["Te", "8b", 0.1591, 0.1973, 0.3965], ["Se", "4a", 0, 0.3593, 0.8442]], "relaxed_in": "r²SCAN+rVV10", "before_relaxation": {"source": "a calculated one from the Alexandria database", "space_group": "Cmc2_1", "cell": {"a": 13.225, "b": 7.563, "c": 6.99}, "sites": [["Ag", "8b", 0.1507, 0.1641, 0], ["Si", "4a", 0, 0.3536, 0.4871], ["Te", "8b", 0.1577, 0.1924, 0.3956], ["Se", "4a", 0, 0.3607, 0.843]]}}, "notes_on_the_results": {"notes": ["With a gap as narrow as this crystal's, r²SCAN+rVV10 can put the wrong valley lowest, as it does in Ge.", "Through its 3 Te and 1 Se, Ag shares corners with 7 Ag (Ag–Se/Te–Ag 92 to 110°) and 5 Si. Through its 2 Te and 2 Se, Si shares corners with 10 Ag and 2 Si (Si–Se–Si 116°).", "The formation energy is relative to fcc Ag, diamond Si, trigonal Te and trigonal Se.", "The SiSe₂ in the mixture lies 15 meV per atom below a measured form, which is in space group Ibam (COD 2107125).", "No moments survive from a start with parallel spins.", "The band gap is indirect, from a point near k = (1, 0.2, 0) to Γ. The least direct gap lies at Γ. Here k is in the reciprocal axes of the conventional cell."]}, "run_times": {"relaxation_and_ground_state": ["The learned potential PET-MAD, first guess at the structure, which DFT may not use (12 atoms): 13 s on 4 vCPUs (AMD EPYC).", "r²SCAN+rVV10 single point, 4 runs (12 atoms): from 15 s (36 k-points) to 35 s (128 k-points) on 4 vCPUs (AMD EPYC), summing to 1.8 min.", "r²SCAN+rVV10 relaxation (12 atoms, 72 k-points, 7 steps): 19 s on 16 vCPUs (AMD EPYC).", "r²SCAN+rVV10 single point with band energies (12 atoms, 72 k-points, bands at 86 k-points): 22 s on 16 vCPUs (AMD EPYC).", "r²SCAN+rVV10 single point with band energies (12 atoms, 72 k-points, bands at 16 k-points): 29 s on 4 vCPUs (AMD EPYC).", "r²SCAN+rVV10+SOC single point with band energies (12 atoms, 36 k-points, bands at 13 k-points): 33 s on 16 vCPUs (AMD EPYC).", "Together these used 30 vCPU-minutes."]}}